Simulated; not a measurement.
{"formula": "KTlPbS2", "space_group": "C2/m", "property": "orbital make-up of the electronic states", "method": {"name": "r²SCAN+rVV10, with Löwdin's projections of the states", "program": "our DFT code", "known_error": "In our tests on 61 crystals, our DFT code and VASP agreed within 0.05 eV on a centre and 1 point on a share nine times in ten, but another choice of orbitals often changes a share by 10 to 60% of itself, and typically moves a centre by 0.1 eV, or by 0.3 for an early metal's d and 0.7 for a metal's p."}, "notes": ["Our DFT code projects the states on free atoms' orbitals, made orthogonal by Löwdin's method, and our own script averages over energy, so counts and shares are approximate.", "A shell's centre is the mean energy of the middle 80% of its filled states, over all its element's atoms, and its marks are the means around their 10% and 90% points. Its count includes its share of the bonds, so a formally empty shell has one too.", "Energies are from the valence-band top, and states are counted down to −17 eV. A shell may have gaps between its marks, so its centre is a mean and needn't be a level. Weight in a distant band can pull a mark far out, and the centre too.", "The shares of the highest filled and the lowest empty state are means over any states that are degenerate with them. Those within 0.3 eV can differ, since a flatter band nearby can outweigh that state.", "The rest of the states lies in shells that aren't named, such as most elements' outer s, or in no orbital, as between the atoms. Most metals' empty p shells aren't projected on, so their neighbours' counts and shares take in part of that weight.", "These states are calculated without spin–orbit coupling, which would split Pb 6p and Tl 6p."], "caution": "The crystal's structure or ground state is in some doubt; see the notes after the results.", "values": {"filled_shells": {"K 3p": {"electrons_per_atom": 6.0, "centre_eV": -13.34, "lower_mark_eV": -13.5, "upper_mark_eV": -12.8}, "Tl 6s": {"electrons_per_atom": 1.7, "centre_eV": -5.0, "lower_mark_eV": -6.5, "upper_mark_eV": -1.1}, "Tl 6p": {"electrons_per_atom": 1.1, "centre_eV": null, "lower_mark_eV": null, "upper_mark_eV": -0.8}, "Pb 6s": {"electrons_per_atom": 1.8, "centre_eV": -7.29, "lower_mark_eV": -10.1, "upper_mark_eV": -2.4}, "Pb 6p": {"electrons_per_atom": 1.7, "centre_eV": null, "lower_mark_eV": null, "upper_mark_eV": -1.1}, "S 3p": {"electrons_per_atom": 4.8, "centre_eV": -1.85, "lower_mark_eV": -4.4, "upper_mark_eV": -0.7}}, "shares_within_0.3_eV_of_the_valence_band_top_percent": {"S 3p": 68, "Tl 6s": 10, "Pb 6s": 9, "Pb 6p": 6, "Tl 6p": 5, "the rest": 2}, "shares_within_0.3_eV_of_the_conduction_band_bottom_percent": {"Tl 6p": 54, "S 3p": 16, "Pb 6p": 16, "Tl 6s": 6, "Pb 6s": 2, "the rest": 6}, "shares_of_the_highest_filled_state_percent": {"S 3p": 75, "Pb 6s": 16, "Pb 6p": 5, "Tl 6s": 2, "Tl 6p": 1, "the rest": 2}, "shares_of_the_lowest_empty_state_percent": {"Tl 6p": 36, "S 3p": 24, "Pb 6p": 20, "Tl 6s": 12, "Pb 6s": 1, "the rest": 8}}, "structure": {"cell": {"a": 12.714, "b": 6.084, "c": 8.172, "beta": 102.58}, "sites": [["K", "4i", 0.1668, 0, 0.0928], ["Tl", "4i", 0.1689, 0, 0.5338], ["Pb", "4i", 0.5261, 0, 0.7776], ["S", "4i", -0.0271, 0, 0.264], ["S", "4i", 0.353, 0, 0.9044]], "relaxed_in": "r²SCAN+rVV10", "starting_structure": "a calculated one from the Alexandria database"}, "ground_state": {"method": "r²SCAN+rVV10", "program": "our DFT code", "energy_above_hull_meV_per_atom": 94, "magnetic_order": "none"}, "notes_on_the_results": {"notes": ["Part of Tl 6p lies far down, among the s bands, which pull its lower mark down to −11.7 eV, and can pull its centre too, which comes out at −3.24 eV, so neither is given as a value.", "Part of Pb 6p lies far down, among the s bands, which pull its lower mark down to −11.2 eV, and can pull its centre too, which comes out at −3.26 eV, so neither is given as a value.", "The highest energy at which K 3p holds most of the states is −13.18 eV, and the next band begins 0.25 eV above that.", "The remaining notes are on the crystal's structure and ground state.", "The crystal's relaxation moved far from the starting structure.", "Spin–orbit coupling narrows the gap in r²SCAN+rVV10 little, if at all. In our tests on such compounds of Pb, Bi or Po, that gap was typically 20 to 30% narrower than HSE06's, which may itself be too wide."]}, "run_times": {"this_property": ["Our DFT code, r²SCAN+rVV10 single point with density of states (10 atoms, 100 k-points, 700-point k-mesh for the density of states): 35 s on 16 vCPUs (Intel Xeon)."]}}